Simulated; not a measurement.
{"formula": "Ag4GaAl7", "space_group": "P-3m1", "property": "electric field gradients and quadrupole couplings", "method": {"name": "r²SCAN", "program": "dft", "known_error": "In our tests on 74 crystals, 83 quadrupole couplings of various elements lay typically 10% from the measured ones, and within 25% four times in five, though small ones can be far off."}, "notes": ["The gradients are for atoms at rest. Vzz is the tensor's principal value of largest size. A coupling is the size of eQVzz/h, for the isotope's tabulated quadrupole moment Q (Stone, IAEA, INDC(NDS)-0833, 2021). A site's number counts its element's sites in the structure's order."], "caution": "Some of these results are doubtful; see the notes after them.", "structure": {"cell": {"a": 2.947, "c": 26.215}, "sites": [["Ag", "2d", "1/3", "2/3", 0.1654], ["Ag", "2d", "1/3", "2/3", 0.4161], ["Ga", "1a", 0, 0, 0], ["Al", "1b", 0, 0, 0.5], ["Al", "2c", 0, 0, 0.2488], ["Al", "2d", "1/3", "2/3", 0.6673], ["Al", "2d", "1/3", "2/3", 0.918]], "relaxed_in": "r²SCAN", "starting_structure": "a calculated one from the Alexandria database"}, "values": {"sites": {"Ag1": {"Vzz_1e21_V_per_m2": -2.2, "asymmetry": 0.0}, "Ag2": {"Vzz_1e21_V_per_m2": -2.84, "asymmetry": 0.0}, "Ga": {"Vzz_1e21_V_per_m2": -6.2, "asymmetry": 0.0, "isotope": "69Ga", "quadrupole_coupling_size_MHz": 25.6, "highest_NQR_line_MHz": 12.8}, "Al1": {"Vzz_1e21_V_per_m2": -1.15, "asymmetry": 0.0, "Vzz_axis": "along c", "isotope": "27Al", "quadrupole_coupling_size_MHz": 4.07, "highest_NQR_line_MHz": 1.22}, "Al2": {"Vzz_1e21_V_per_m2": -1.09, "asymmetry": 0.0, "Vzz_axis": "along c", "isotope": "27Al", "quadrupole_coupling_size_MHz": 3.88, "highest_NQR_line_MHz": 1.16}, "Al3": {"Vzz_1e21_V_per_m2": -1.1, "asymmetry": 0.0, "Vzz_axis": "along c", "isotope": "27Al", "quadrupole_coupling_size_MHz": 3.88, "highest_NQR_line_MHz": 1.16}, "Al4": {"Vzz_1e21_V_per_m2": -0.65, "asymmetry": 0.0, "Vzz_axis": "along c", "isotope": "27Al", "quadrupole_coupling_size_MHz": 2.3, "highest_NQR_line_MHz": 0.691}}}, "ground_state": {"method": "r²SCAN", "program": "dft", "energy_above_hull_meV_per_atom": 25, "magnetic_order": "none"}, "notes_on_the_results": {"notes": ["By Löwdin's projections, Al1's p orbital along the axis of Vzz holds 0.99 electrons, and the two across it 0.74 each on average; Al2's p orbital along the axis of Vzz holds 0.84 electrons, and the two across it 0.70 each on average; Al3's p orbital along the axis of Vzz holds 0.84 electrons, and the two across it 0.70 each on average. These counts move charge from anions to cations, so they compare only between sites with like neighbours, and to about 0.03 electron. In our tests such counts followed large changes of a gradient, but not always those of about 10%.", "At Ag1, Ag2 and Ga, a coarser mesh of k-points may change the gradient by up to a quarter, or by 0.04 × 10²¹ V/m² where it is small."]}, "run_times": {"this_property": ["r²SCAN single point with electric field gradients (12 atoms, 1,152 k-points): 10 s on 16 vCPUs (AMD EPYC).", "r²SCAN single point with electric field gradients (12 atoms, 576 k-points): 21 s on 4 vCPUs (AMD EPYC).", "r²SCAN single point (12 atoms, 576 k-points): 28 s on 4 vCPUs (AMD EPYC).", "Together these used 5.9 vCPU-minutes."]}}